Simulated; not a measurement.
{"material": "amorphous Zn₇₂Sn₁₈Hf₁₀ oxide", "family": "amorphous oxide semiconductors", "design": {"base": "Zn", "second": "Hf", "second_percent": 10, "third": "Sn", "third_percent": 18, "fourth": null, "fourth_percent": 0}, "nominal_atomic_percent": {"Hf": 4.39, "O": 56.14, "Sn": 7.89, "Zn": 31.58}, "method": "One cell of this glass, which learned potentials quenched from the melt and DFT then relaxed. One cell's values scatter about the glass's. Springs kept the hot anions from pairing. So fast a quench leaves more disorder than a real glass has, and the composition may really crystallise or unmix. VASP then calculated the cells in r²SCAN+rVV10 at one k-point, without spin. A cell counts as relaxed if no force is over 0.15 eV/Å. A learned potential proposes how the ions follow a strain or a field, and directions in which it slides are pinned. That can leave one cell's modulus a fifth too high. The moduli are Voigt's averages, an upper bound. Neighbours are counted within 1.32 times the cation's usual distance to its three nearest anions, and their means are over the cations. The mean bond length averages each kind of bond's median. The formation energy is from the elements' crystals and molecules, whose runs had their own cutoff and k-meshes, with no correction. The electrons' responses are plain r²SCAN's. The spectrum is of independent electrons on a finer mesh, with the empty bands raised by HSE06's shift. Tauc's line is fitted where α is 30,000 to 200,000 per cm, and no gap is given where it ends well below the cells' lowest transitions. The index is at 633 nm, from ε∞ in a finite field, with that spectrum's dispersion.", "check_against_measurements": {"summary": "Against measurements on dense films and bulk glasses of oxides and oxynitrides, this method's mean error, and its root-mean-square error in a change, were: density 1% low and 5% (45 cases); Young's modulus 18% low and 21% (29 cases); index 1% high and 3% (34 cases); dielectric constant κ 3% low and 37% (76 cases); Tauc gap 13% low and 23% (31 cases, and 1 with no value). Over amorphous materials of all sorts, they were 1% high and 2% for 50 bond lengths, and 1% high and 13% for 53 coordination numbers. No formation energy or thermal conductivity was compared.", "properties": {"density": {"bar": "met", "least_change_taken_as_resolved": "12%"}, "Young's modulus": {"bar": "missed, with an error in a change of 21% (23% among films), against a bar of 11% and 64% for predicting no change", "least_change_taken_as_resolved": "26%"}, "refractive index": {"bar": "missed, with an error in a change of 4.1% among films, against a bar of 3.5% and 19% for predicting no change", "least_change_taken_as_resolved": "7%"}, "dielectric constant κ": {"bar": "missed, with an error in a change of 37% (45% among films), against a bar of 15% and 90% for predicting no change", "least_change_taken_as_resolved": "57%"}, "mean bond length": {"bar": "missed, with an error in a change of 2.7% among films, against a bar of 2% and 22% for predicting no change", "least_change_taken_as_resolved": "4%"}, "mean coordination number": {"bar": "missed, with an error in a change of 13% (15% among films), against a bar of 10% and 69% for predicting no change", "least_change_taken_as_resolved": "17%"}}}, "atoms_in_the_cell": {"Hf": 4, "O": 55, "Sn": 8, "Zn": 31}, "density_g_per_cm3": 6.319, "youngs_modulus_gpa": 106.99, "mean_coordination": 4.814, "mean_bond_length_angstrom": 2.033, "formation_energy_ev_per_atom": -1.844, "bulk_modulus_gpa": 114.486, "shear_modulus_gpa": 39.796, "failures": [], "structure_from_the_learned_potential": {"cubic_cell_side_angstrom": 10.658, "positions_angstrom": {"Hf": [[6.77, 2.926, 6.594], [5.573, 0.151, 10.376], [2.987, 0.395, 2.583], [2.589, 7.114, 2.417]], "O": [[10.487, 5.83, 9.712], [8.073, 7.627, 9.719], [3.861, 9.201, 6.533], [8.779, 6.276, 1.67], [1.832, 6.328, 6.971], [0.043, 3.831, 7.897], [0.934, 8.97, 6.753], [8.279, 3.724, 5.18], [0.527, 7.36, 2.178], [7.228, 1.275, 5.227], [5.953, 10.125, 8.488], [2.32, 3.794, 5.979], [4.181, 7.38, 8.852], [2.976, 5.241, 3.227], [6.583, 3.949, 2.205], [9.476, 2.291, 3.132], [0.584, 0.955, 8.512], [0.009, 5.038, 4.236], [5.043, 2.306, 7.39], [2.915, 2.282, 3.245], [2.795, 1.212, 6.376], [6.852, 1.223, 2.472], [7.092, 9.143, 2.934], [4.437, 10.199, 3.731], [1.364, 0.949, 1.105], [10.605, 1.766, 5.8], [1.412, 10.365, 3.951], [9.523, 2.778, 10.601], [9.503, 9.93, 5.085], [2.541, 9.144, 1.657], [9.005, 9.748, 7.71], [9.269, 7.435, 4.498], [9.934, 9.926, 2.417], [6.895, 7.673, 7.034], [5.527, 3.365, 4.735], [6.927, 5.995, 4.133], [10.257, 9.065, 10.277], [6.801, 4.841, 7.282], [5.148, 9.006, 0.416], [1.887, 7.659, 4.379], [4.366, 0.968, 1.214], [4.21, 4.653, 8.504], [9.161, 6.397, 7.033], [3.848, 0.848, 9.299], [4.103, 3.917, 0.447], [6.089, 2.269, 10.096], [0.861, 4.056, 1.273], [4.464, 7.418, 3.158], [6.483, 5.5, 10.058], [8.047, 1.975, 7.749], [2.135, 2.925, 9.224], [3.109, 6.615, 0.538], [7.656, 0.122, 10.613], [2.133, 9.347, 9.207], [4.363, 6.225, 5.609]], "Sn": [[4.281, 2.831, 9.252], [7.396, 2.753, 3.634], [4.491, 5.789, 10.083], [7.627, 6.274, 8.4], [0.366, 3.922, 9.91], [0.091, 8.648, 3.895], [1.304, 2.405, 7.19], [0.233, 9.649, 8.477]], "Zn": [[4.365, 0.401, 7.373], [8.087, 1.915, 9.654], [7.816, 9.441, 9.18], [5.284, 8.882, 2.298], [2.716, 3.763, 1.973], [2.001, 0.868, 9.922], [2.532, 8.013, 7.642], [5.31, 8.471, 7.744], [3.646, 2.672, 5.022], [3.404, 5.186, 6.907], [6.3, 0.022, 4.045], [9.698, 7.263, 0.17], [10.273, 0.694, 3.986], [4.99, 5.288, 3.846], [5.509, 2.579, 1.365], [8.803, 8.386, 6.245], [3.899, 8.083, 4.933], [10.258, 3.293, 4.759], [0.192, 5.839, 7.734], [0.683, 9.669, 1.07], [3.336, 8.558, 10.459], [6.246, 6.238, 5.888], [8.842, 5.621, 5.129], [7.398, 5.184, 1.048], [10.477, 5.485, 2.344], [8.924, 0.713, 6.467], [7.815, 7.38, 3.117], [8.145, 10.396, 1.82], [1.713, 5.655, 4.999], [2.06, 10.203, 5.782], [10.548, 2.184, 1.517]]}}, "structure_relaxed_by_dft": {"cubic_cell_side_angstrom": 10.63, "positions_angstrom": {"Hf": [[6.764, 2.941, 6.62], [5.54, 0.151, 10.342], [2.958, 0.394, 2.579], [2.603, 7.082, 2.377]], "O": [[9.868, 5.694, 9.571], [7.914, 7.675, 9.771], [3.908, 9.17, 6.494], [8.73, 6.264, 1.727], [1.88, 6.301, 6.99], [0.02, 3.822, 7.817], [0.955, 8.928, 6.689], [8.27, 3.713, 5.194], [0.545, 7.345, 2.141], [7.209, 1.264, 5.238], [5.932, 10.157, 8.431], [2.319, 3.79, 5.958], [4.211, 7.374, 8.819], [2.962, 5.22, 3.202], [6.483, 3.985, 2.294], [9.452, 2.309, 3.133], [0.591, 0.945, 8.477], [0.033, 5.031, 4.234], [5.034, 2.333, 7.406], [2.855, 2.289, 3.224], [2.819, 1.21, 6.341], [6.829, 1.242, 2.475], [7.056, 9.145, 2.944], [4.407, 10.145, 3.737], [1.353, 0.943, 1.115], [10.6, 1.755, 5.781], [1.411, 10.339, 3.93], [9.462, 2.704, 10.577], [9.468, 9.908, 5.054], [2.558, 9.125, 1.637], [9.001, 9.726, 7.683], [9.267, 7.422, 4.456], [9.914, 9.892, 2.389], [6.964, 7.629, 7.082], [5.516, 3.337, 4.774], [6.936, 5.991, 4.207], [10.275, 8.973, 10.211], [6.884, 4.823, 7.361], [5.139, 8.96, 0.377], [1.92, 7.642, 4.344], [4.35, 0.951, 1.222], [4.202, 4.657, 8.504], [9.193, 6.43, 6.955], [3.812, 0.859, 9.283], [4.092, 3.917, 0.463], [6.06, 2.265, 10.103], [0.812, 4.116, 1.175], [4.489, 7.365, 3.101], [6.507, 5.446, 10.074], [8.045, 1.956, 7.741], [2.084, 2.957, 9.189], [3.074, 6.583, 0.482], [7.612, 0.11, 10.601], [2.146, 9.317, 9.137], [4.378, 6.196, 5.57]], "Sn": [[4.251, 2.84, 9.258], [7.364, 2.747, 3.666], [4.541, 5.804, 10.056], [7.836, 6.201, 8.486], [0.225, 3.908, 9.83], [0.112, 8.627, 3.889], [1.33, 2.39, 7.166], [0.254, 9.607, 8.414]], "Zn": [[4.381, 0.411, 7.343], [8.014, 1.879, 9.638], [7.778, 9.446, 9.118], [5.265, 8.878, 2.261], [2.675, 3.764, 1.931], [1.977, 0.886, 9.908], [2.589, 7.998, 7.589], [5.372, 8.443, 7.733], [3.637, 2.659, 4.99], [3.448, 5.146, 6.878], [6.268, 0.028, 4.065], [9.531, 7.3, 0.231], [10.249, 0.703, 3.974], [5.042, 5.259, 3.818], [5.487, 2.575, 1.393], [8.753, 8.365, 6.208], [3.951, 8.071, 4.878], [10.243, 3.295, 4.763], [0.211, 5.791, 7.591], [0.684, 9.608, 1.046], [3.319, 8.532, 10.403], [6.245, 6.196, 5.992], [8.825, 5.614, 5.1], [7.361, 5.154, 1.11], [10.442, 5.49, 2.355], [8.907, 0.713, 6.446], [7.761, 7.389, 3.161], [8.124, 10.386, 1.83], [1.767, 5.636, 4.957], [2.111, 10.158, 5.746], [10.511, 2.178, 1.521]]}}, "run_times": ["melt and quench on the learned potential PET-MAD-S 1.6 (with VASP's single points, to correct its pressure), 6 runs (98 to 103 atoms): 1,691 to 4,288 s each on 16 vCPUs (AMD EPYC, Intel Xeon).", "r²SCAN+rVV10 relaxation in VASP, 6 runs (98 to 103 atoms): 1,029 to 21,095 s each on 16 vCPUs (AMD EPYC).", "r²SCAN response to a field in VASP, 4 runs (98 atoms): 1,319 to 3,443 s each on 16 vCPUs (AMD EPYC, Intel Xeon).", "r²SCAN+rVV10 force constants in VASP, 4 runs (98 atoms): 1,716 to 3,084 s each on 16 vCPUs (AMD EPYC, Intel Xeon).", "r²SCAN+rVV10 elastic constants in VASP, 6 runs (98 to 103 atoms): 3,733 to 14,332 s each on 16 vCPUs (AMD EPYC, Intel Xeon).", "HSE06 levels in VASP, 4 runs (98 atoms): 317 to 414 s each on 16 vCPUs (AMD EPYC, Intel Xeon).", "r²SCAN optical spectrum in VASP, 4 runs (98 atoms): 1,244 to 2,760 s each on 16 vCPUs (AMD EPYC, Intel Xeon)."]}